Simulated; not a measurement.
{"series": "Sn adatoms at steps of Re", "what_changes": "the step", "about": "These values are gathered from the members' own records, and the series may have further members that aren't given here. A pair of members is compared in the methods that have both. The methods disagree on it if two put it in opposite orders, each by more than any stated margin, and it's otherwise too close to tell if one is within that margin. Signs are counted likewise. A percentage is null where the mean size is within the margin. Agreement between methods doesn't show that they're right.", "quantities": [{"quantity": "barrier for hopping along the step's foot, in eV", "methods_and_checks": ["Plane-wave PAW in the DFT code. Sites and paths were searched on a learned potential that was corrected to each member's first method, and were converged in every semilocal one, while any hybrid's values are single points. The steps lie only four to six rows apart, and wider terraces weren't tried. That, the slab's thinness and its k-mesh can each move a small value by a large part of itself. A barrier for hopping is the highest saddle on the lowest route that was found from the adatom's lowest site to a copy of it, less that site's energy. Against 5 measured barriers along steps, r²SCAN+rVV10's median error is 35% (0.27 eV), and against 10 measured Ehrlich–Schwoebel barriers it is 0.15 eV (120% of their mean size), with 0.68 eV the worst. PBEsol's are 39% and 136%, and RPBE's 30% and 98%. Always guessing the median measured value would err by 18% and 0.05 eV (44%), so both miss our marks. It was noticed afterwards that one measured descent probably counts from a trap at the step's brink. Counted so, r²SCAN+rVV10's median error falls to 0.10 eV (85%), which still misses. Real steps have kinks, at which descent can be easier."], "members": [{"member": "a B step (with a triangular microfacet) of Re(0001)", "r²SCAN+rVV10": 0.313, "PBEsol": 0.305, "RPBE": 0.247}, {"member": "an A step (with a square microfacet) of Re(0001)", "r²SCAN+rVV10": 0.613, "PBEsol": 0.58, "RPBE": 0.538}], "agreement": {"margin": 0.02, "all methods": {"on_each_member's_sign": {"agree": 2, "disagree": 0}, "on_each_pair's_order": {"agree": 1, "disagree": 0}}, "PBEsol against r²SCAN+rVV10": {"on_each_member's_sign": {"agree": 2, "disagree": 0}, "on_each_pair's_order": {"agree": 1, "disagree": 0}, "mean_difference": -0.0205, "mean_absolute_difference_as_percent_of_the_mean_size": 4.4, "mean_absolute_difference_in_changes_between_members_as_percent_of_their_mean_size": 8.3}, "RPBE against r²SCAN+rVV10": {"on_each_member's_sign": {"agree": 2, "disagree": 0}, "on_each_pair's_order": {"agree": 1, "disagree": 0}, "mean_difference": -0.0705, "mean_absolute_difference_as_percent_of_the_mean_size": 15.2, "mean_absolute_difference_in_changes_between_members_as_percent_of_their_mean_size": 3.0}}}, {"quantity": "Ehrlich–Schwoebel barrier, by a hop, in eV", "methods_and_checks": ["Plane-wave PAW in the DFT code. Sites and paths were searched on a learned potential that was corrected to each member's first method, and were converged in every semilocal one, while any hybrid's values are single points. The steps lie only four to six rows apart, and wider terraces weren't tried. That, the slab's thinness and its k-mesh can each move a small value by a large part of itself. An Ehrlich–Schwoebel barrier is the descent's saddle less that of the terrace's hop. Against 5 measured barriers along steps, r²SCAN+rVV10's median error is 35% (0.27 eV), and against 10 measured Ehrlich–Schwoebel barriers it is 0.15 eV (120% of their mean size), with 0.68 eV the worst. PBEsol's are 39% and 136%, and RPBE's 30% and 98%. Always guessing the median measured value would err by 18% and 0.05 eV (44%), so both miss our marks. It was noticed afterwards that one measured descent probably counts from a trap at the step's brink. Counted so, r²SCAN+rVV10's median error falls to 0.10 eV (85%), which still misses. Real steps have kinks, at which descent can be easier."], "members": [{"member": "a B step (with a triangular microfacet) of Re(0001)", "r²SCAN+rVV10": 0.318, "PBEsol": 0.368, "RPBE": 0.264}, {"member": "an A step (with a square microfacet) of Re(0001)", "r²SCAN+rVV10": 0.282, "PBEsol": 0.307, "RPBE": 0.23}], "agreement": {"margin": 0.02, "all methods": {"on_each_member's_sign": {"agree": 2, "disagree": 0}, "on_each_pair's_order": {"agree": 1, "disagree": 0}}, "PBEsol against r²SCAN+rVV10": {"on_each_member's_sign": {"agree": 2, "disagree": 0}, "on_each_pair's_order": {"agree": 1, "disagree": 0}, "mean_difference": 0.0375, "mean_absolute_difference_as_percent_of_the_mean_size": 12.5, "mean_absolute_difference_in_changes_between_members_as_percent_of_their_mean_size": 69.4}, "RPBE against r²SCAN+rVV10": {"on_each_member's_sign": {"agree": 2, "disagree": 0}, "on_each_pair's_order": {"agree": 1, "disagree": 0}, "mean_difference": -0.053, "mean_absolute_difference_as_percent_of_the_mean_size": 17.7, "mean_absolute_difference_in_changes_between_members_as_percent_of_their_mean_size": 5.6}}}, {"quantity": "energy at the step's foot, from the terrace, in eV", "methods_and_checks": ["Plane-wave PAW in the DFT code. Sites and paths were searched on a learned potential that was corrected to each member's first method, and were converged in every semilocal one, while any hybrid's values are single points. The steps lie only four to six rows apart, and wider terraces weren't tried. That, the slab's thinness and its k-mesh can each move a small value by a large part of itself. It is negative where the step's foot binds the adatom more strongly than the terrace does. It wasn't checked against measurements."], "members": [{"member": "a B step (with a triangular microfacet) of Re(0001)", "r²SCAN+rVV10": -0.63, "PBEsol": -0.661, "RPBE": -0.46}, {"member": "an A step (with a square microfacet) of Re(0001)", "r²SCAN+rVV10": -1.137, "PBEsol": -1.123, "RPBE": -0.931}], "agreement": {"margin": 0.02, "all methods": {"on_each_member's_sign": {"agree": 2, "disagree": 0}, "on_each_pair's_order": {"agree": 1, "disagree": 0}}, "PBEsol against r²SCAN+rVV10": {"on_each_member's_sign": {"agree": 2, "disagree": 0}, "on_each_pair's_order": {"agree": 1, "disagree": 0}, "mean_difference": -0.0085, "mean_absolute_difference_as_percent_of_the_mean_size": 2.5, "mean_absolute_difference_in_changes_between_members_as_percent_of_their_mean_size": 8.9}, "RPBE against r²SCAN+rVV10": {"on_each_member's_sign": {"agree": 2, "disagree": 0}, "on_each_pair's_order": {"agree": 1, "disagree": 0}, "mean_difference": 0.188, "mean_absolute_difference_as_percent_of_the_mean_size": 21.3, "mean_absolute_difference_in_changes_between_members_as_percent_of_their_mean_size": 7.1}}}, {"quantity": "adsorption energy at the step's foot, in eV", "methods_and_checks": ["Plane-wave PAW in the DFT code. Sites and paths were searched on a learned potential that was corrected to each member's first method, and were converged in every semilocal one, while any hybrid's values are single points. The steps lie only four to six rows apart, and wider terraces weren't tried. That, the slab's thinness and its k-mesh can each move a small value by a large part of itself. An adsorption energy is from the clean slab and the free atom, and is negative where the atom binds. Against 26 measured adsorption energies of metal atoms, nearly all on metals, r²SCAN+rVV10's median error is 26% (0.53 eV; always guessing the measured median gives 15%), and it binds too strongly in 21. That misses our mark of 10%."], "members": [{"member": "a B step (with a triangular microfacet) of Re(0001)", "r²SCAN+rVV10": -5.009, "PBEsol": -5.123, "RPBE": -4.076}, {"member": "an A step (with a square microfacet) of Re(0001)", "r²SCAN+rVV10": -5.471, "PBEsol": -5.536, "RPBE": -4.495}], "agreement": {"margin": 0.02, "all methods": {"on_each_member's_sign": {"agree": 2, "disagree": 0}, "on_each_pair's_order": {"agree": 1, "disagree": 0}}, "PBEsol against r²SCAN+rVV10": {"on_each_member's_sign": {"agree": 2, "disagree": 0}, "on_each_pair's_order": {"agree": 1, "disagree": 0}, "mean_difference": -0.0895, "mean_absolute_difference_as_percent_of_the_mean_size": 1.7, "mean_absolute_difference_in_changes_between_members_as_percent_of_their_mean_size": 10.6}, "RPBE against r²SCAN+rVV10": {"on_each_member's_sign": {"agree": 2, "disagree": 0}, "on_each_pair's_order": {"agree": 1, "disagree": 0}, "mean_difference": 0.955, "mean_absolute_difference_as_percent_of_the_mean_size": 18.2, "mean_absolute_difference_in_changes_between_members_as_percent_of_their_mean_size": 9.3}}}]}